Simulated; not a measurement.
{"formula": "AlN", "space_group": "F-43m", "property": "relaxed structure and ground state", "method": {"name": "PBE", "program": "dft", "in_general": "The crystal is relaxed with density functional theory in a plane-wave PAW code, using PBE, a GGA functional, with spin. DFT starts from a learned potential's guess (PET-MAD or PET-OMat) where that lies near the starting structure, and from the starting structure too where the guess goes far. A few collinear magnetic orders are tried wherever a moment survives, and the relaxation keeps the starting symmetry unless such an order lowers it. All this is at 0 K, for perfectly ordered crystals, without zero-point energy, spin–orbit coupling, a Hubbard U or long-range dispersion forces."}, "values": {"volume_Å3_per_atom": 10.67, "density_g_per_cm3": 3.19, "formation_energy_eV_per_atom": -1.348, "band_gap_eV": 3.31, "least_direct_gap_eV": 3.98, "magnetic_order": "none"}, "structure": {"cell": {"a": 4.403}, "sites": [["Al", "4a", 0, 0, 0], ["N", "4c", 0.25, 0.25, 0.25]], "relaxed_in": "PBE", "starting_structure": "a calculated one from the Materials Cloud three-dimensional crystals database, as copied in the data set Massive Atomic Diversity", "before_relaxation": {"space_group": "F-43m", "cell": {"a": 4.378}, "sites": [["Al", "4a", 0, 0, 0], ["N", "4c", 0.25, 0.25, 0.25]]}}, "notes_on_the_results": {"notes": ["Relaxed AlN: space group F-43m, 2 atoms in the primitive cell, 10.67 Å³ per atom, 3.19 g/cm³", "Neighbours: Al has 4 N at 1.91 Å [AlN₄ tetrahedron]. N has 4 Al at 1.91 Å. The shortest Al–Al distance is 3.11 Å.", "Formation energy: −1.348 eV per atom, from fcc Al (space group Fm-3m) and N₂ molecules.", "Magnetism: no moments survive from a start with parallel spins.", "Band gap (PBE): 3.31 eV, indirect, from Γ to X. The least direct gap is 3.98 eV, at Γ."]}, "run_times": {"this_calculation": ["PBE single point, 2 runs (2 atoms): 1 s (432 k-points, spin-polarised) and 1 s (12×12×12 k-mesh) on 4 vCPUs (Intel Xeon).", "PBE relaxation (2 atoms, 432 k-points, 5 steps): 1 s on 4 vCPUs (Intel Xeon).", "PBE single point with band energies, 3 runs (2 atoms, 432 k-points): from 1 s (bands at 96 k-points) to 1 s (bands at 6 k-points) on 4 vCPUs (AMD EPYC), summing to 3 s.", "Together these used 24 vCPU-seconds."]}}